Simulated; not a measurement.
{"formula": "K3Ca2RuO6", "space_group": "C2/m", "property": "magnetic ground state among collinear orders", "method": {"name": "r²SCAN", "program": "dft", "known_error": "On insulators without a U in our tests, it told rightly whether a magnet has a net moment or is an antiferromagnet in 124 of 135, missed measured ordered moments by 0.4 μB on average, and gave an order to 9 of 22 that really have none. Its competing phases and elements may have used any of our builds. Put on one zero, their energies agreed within 0.13 meV per atom in nine of ten, but about one magnetic run in fifty ended in another state."}, "notes": ["The moments are spins alone, and a site's is that within a sphere whose radius is about 0.4 of its atom's shortest bond. That holds only a third to three quarters of a 4d or 5d ion's spin.", "A label such as O1 counts that element's sites, in the structure's order.", "The nearest spins form triangles, whose three spins can't all be opposed. So a non-collinear order, which this search leaves out, may be lower."], "caution": "Some of these results are doubtful; see the notes after them.", "values": {"magnetic_order": "antiferromagnetic", "kind_of_order_is_decided_in_this_method": true, "net_moment_μB_per_formula_unit": 0.0, "site_moments_μB": {"Ru": [1.67, -1.67], "O1": [0.12, -0.12], "O2": [0.12, -0.12]}, "list_of_orders": [{"order": "the ground state's order (spins opposed in 2/3 of the Ru–Ru pairs at 5.78 Å, all at 6.36 Å and all at 7.18 Å)", "energy_meV_per_magnetic_atom": -6.9}, {"order": "spins opposed in 2/3 of the Ru–Ru pairs at 5.78 Å, none at 6.36 Å and all at 7.18 Å", "energy_meV_per_magnetic_atom": -5.9}, {"order": "spins opposed in 2/3 of the Ru–Ru pairs at 5.78 Å, all at 6.36 Å and none at 7.18 Å", "energy_meV_per_magnetic_atom": -5.9}, {"order": "spins opposed in 2/3 of the Ru–Ru pairs at 5.78 Å, none at 6.36 Å and none at 7.18 Å", "energy_meV_per_magnetic_atom": -4.8}, {"order": "parallel spins", "energy_meV_per_magnetic_atom": 0}]}, "structure": {"cell": {"a": 5.783, "b": 10.006, "c": 6.364, "beta": 107.72}, "sites": [["K", "2a", 0, 0, 0], ["K", "4g", 0, 0.3317, 0], ["Ca", "4h", 0, 0.1666, 0.5], ["Ru", "2d", 0, 0.5, 0.5], ["O", "4i", 0.274, 0, 0.6848], ["O", "8j", 0.2059, 0.3558, 0.6843]], "relaxed_in": "r²SCAN", "starting_structure": "a calculated one from the Alexandria database"}, "ground_state": {"method": "r²SCAN", "program": "dft", "energy_above_hull_meV_per_atom": 0}, "notes_on_the_results": {"notes": ["By their coarse meshes of k-points, the list's energies can be several meV off.", "Spins are opposed in 2/3 of the Ru–Ru pairs at 5.78 Å and in all at 6.36 Å.", "This is the lowest state found from seven collinear starts. The list's distances and energies, per Ru, are from rougher runs with fewer k-points, on the structure relaxed from parallel spins. With the full k-points, and relaxed only where that promised a gain, this state lies 7.0 meV per Ru below parallel spins. Relaxing this order promised next to no gain, so its structure is the one to which the parallel start relaxed. The list leaves out further states, from −1.8 up.", "Without a U, the gap in r²SCAN of a compound with moments on an open d shell can be several times too narrow.", "The ground state leaves out spin–orbit coupling, which is strong on Ru, and can change or remove the moments, and with them the order and any gap."]}}